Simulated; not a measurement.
{"formula": "FeNiIr2", "space_group": "I4/mmm", "property": "electric field gradients and quadrupole couplings", "method": {"name": "r²SCAN", "program": "our DFT code", "known_error": "These runs use our DFT code's usual PAW data, as the ground state did."}, "notes": ["The gradients are for atoms at rest. Vzz is the tensor's principal value of largest size. A coupling is the size of eQVzz/h, for the isotope's tabulated quadrupole moment Q (Stone, IAEA, INDC(NDS)-0833, 2021).", "Spin–orbit coupling is left out, which can move the gradients at and beside Ir. In our tests it moved some heavy elements' by next to nothing, and Bi's in Bi₂Se₃ by over half.", "The gradients are those of the magnetic state, whose order, uneven filling of the orbitals or slight distortion can give a site a gradient or an asymmetry that the structure's symmetry forbids. Where it makes a site's atoms differ, the largest is given. An NQR line leaves out the hyperfine field of that order, which would split it.", "The remaining notes are on the crystal's structure and ground state.", "r²SCAN puts the magnetic metals Cr, Fe and Co too low in energy beside many of their compounds, so one that has been made can seem unstable, most of all where that element is among its competing phases.", "r²SCAN can give a metal moments that are too large, or that the real one lacks, and can choose the wrong order."], "caution": "Some of these results are doubtful; see the notes after them.", "values": {"sites": {"Fe": {"Vzz_1e21_V_per_m2": -2.04, "asymmetry": 0.15}, "Ni": {"Vzz_1e21_V_per_m2": 0.54, "asymmetry": 0.18, "isotope": "61Ni", "quadrupole_coupling_size_MHz": 2.13, "highest_NQR_line_MHz": 1.07}, "Ir": {"Vzz_1e21_V_per_m2": 10.8, "asymmetry": 0.22, "Vzz_axis": "along c", "isotope": "191Ir", "quadrupole_coupling_size_MHz": 213, "highest_NQR_line_MHz": 107}}}, "structure": {"cell": {"a": 3.832, "c": 7.005}, "sites": [["Fe", "2a", 0, 0, 0], ["Ni", "2b", 0, 0, 0.5], ["Ir", "4d", 0, 0.5, 0.25]], "relaxed_in": "r²SCAN", "starting_structure": "a calculated one from the Alexandria database"}, "ground_state": {"method": "r²SCAN", "program": "our DFT code", "energy_above_hull_meV_per_atom": 32, "magnetic_order": "antiferromagnetic"}, "notes_on_the_results": {"notes": ["By Löwdin's projections in our DFT code, Ir's d orbitals hold 8.05 electrons, and dxy + dx²−y² − (dxz + dyz)/2 − dz² is −0.11, with z along the axis of Vzz. These counts move charge from anions to cations, so they compare only between sites with like neighbours, and to about 0.03 electron. A positive imbalance makes Vzz more positive, but uneven p orbitals, which aren't counted, often outweigh it.", "The gradient at Ir is less sure than the known error says.", "The gradient at Ni is less sure than the known error says. In our repeats of gradients over 0.3 × 10²¹ V/m² that passed our other checks, our DFT code's and VASP's sizes differed by over a quarter at 17 of 48 sites of Ni, against 4% of the sites of most other elements.", "At Fe and Ni, a coarser mesh of k-points may change the gradient by up to a quarter, or by 0.04 × 10²¹ V/m² where it is small.", "The remaining notes are on the crystal's structure and ground state.", "A non-collinear magnetic order, of which none was calculated, is likely to be lower."]}, "run_times": {"this_property": ["Our DFT code, r²SCAN single point with electric field gradients (8 atoms, 4,050 k-points, spin-polarised): 1.7 min on 16 vCPUs (Intel Xeon).", "Our DFT code, r²SCAN single point with electric field gradients on a coarser k-mesh as a check (8 atoms, 1,728 k-points, spin-polarised): 52 s on 16 vCPUs (Intel Xeon).", "Our DFT code, r²SCAN single point (8 atoms, 810 k-points, spin-polarised): 15 s on 16 vCPUs (AMD EPYC).", "Together these used 45 vCPU-minutes."]}}